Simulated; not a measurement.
{"formula": "BaSn5", "space_group": "P6/mmm", "property": "sound speeds, the Debye temperature, and rough estimates of the thermal conductivity", "method": {"name": "Christoffel's equation for sound, starting from the crystal as relaxed in PBE+D3", "program": "dft", "run_in": "PBE+D3", "by_quantity": ["Debye temperature, longitudinal speed of sound, transverse speed of sound: PBE+D3, from the elastic constants"], "in_general": "The elastic constants, from strained cells in the ground state's own method, give the speeds and the Debye temperature. Cahill's model gives the conductivity of a glass, and Slack's formula a rough one for the crystal, with no scattering calculated and the anharmonicity guessed from Poisson's ratio. In our test on 51 measured crystals, with r²SCAN's elastic constants, Slack's was typically off by a factor of 2.6, either way. The ground state's own program gives the stresses. Our own scripts fit the elastic constants to them, and apply the published formulas."}, "structure": {"cell": {"a": 5.368, "c": 7.037}, "sites": [["Ba", "1a", 0, 0, 0], ["Sn", "1b", 0, 0, 0.5], ["Sn", "4h", "1/3", "2/3", 0.2883]], "relaxed_in": "PBE+D3", "starting_structure": "a calculated one from the Materials Project"}, "values": {"longitudinal_sound_speed_of_a_polycrystal_in_km/s": 3.08, "shear_sound_speed_of_a_polycrystal_in_km/s": 1.63, "Debye_mean_of_the_sound_speeds_in_km/s": 1.8, "highest_sound_speed_in_any_direction_in_km/s": 3.25, "lowest_sound_speed_in_any_direction_in_km/s": 1.3, "acoustic_impedance_of_a_polycrystal_in_MRayl": 21.3, "Debye_temperature_from_the_elastic_constants_in_K": 174, "least_lattice_thermal_conductivity_at_300_K_by_Cahill's_model_in_W/(m_K)": 0.36, "lattice_thermal_conductivity_at_300_K_by_Slack's_formula_in_W/(m_K)": null}, "notes_on_the_results": {"notes": ["Sound, from the elastic constants by the DFT code's PBE+D3: in a polycrystal 3.08 km/s lengthwise and 1.63 in shear, from a bulk modulus of 41.2 GPa, a shear modulus of 18.5 GPa and a density of 6.91 g/cm³. Its acoustic impedance is 21.3 MRayl.", "The three waves' speeds in km/s are 3.25, 1.81 and 1.30 along a; 3.09, 1.81 and 1.81 along c. Over all directions they range from 1.30 to 3.25.", "Debye temperature: 174 K, from a mean speed of 1.80 km/s, which is over the single crystal's directions and weights the slowest waves most.", "Cahill's model gives 0.36 W/(m K) at 300 K for the conductivity that its lattice would have as a glass, which is roughly the least that it could have.", "In PBE+D3 it is a metal, whose electrons carry and scatter heat, so Slack's estimate is left out."]}, "run_times": {"this_calculation": ["PBE+D3 relaxation in a fixed cell for the elastic constants, 4 runs (6 atoms, 1,690 k-points): from 8 s (3 steps) to 2.0 min (7 steps) on 16 vCPUs, summing to 3.3 min."]}}